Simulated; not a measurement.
{"formula": "Ca2Pt3Ga", "space_group": "R-3m", "property": "orbital make-up of the electronic states", "method": {"name": "r²SCAN, with Löwdin's projections of the states", "program": "our DFT code", "known_error": "In our tests on 61 crystals, our DFT code and VASP agreed within 0.05 eV on a centre and 1 point on a share nine times in ten, but another choice of orbitals often changes a share by 10 to 60% of itself, and typically moves a centre by 0.1 eV, or by 0.3 for an early metal's d and 0.7 for a metal's p."}, "notes": ["Our DFT code projects the states on free atoms' orbitals, made orthogonal by Löwdin's method, and our own script averages over energy, so counts and shares are approximate.", "A shell's centre is the mean energy of the middle 80% of its filled states, over all its element's atoms, and its marks are the means around their 10% and 90% points. Its count includes its share of the bonds, so a formally empty shell has one too.", "Energies are from the Fermi level, and states are counted down to −12 eV, or −17 for Ga 4s and Ga 4p. A shell may have gaps between its marks, so its centre is a mean and needn't be a level. Weight in a distant band can pull a mark far out, and the centre too.", "Densities of states are of both spins, and are converged to about 5%, except beside narrow peaks and in dips. Those at the Fermi level are averaged over about 0.1 eV, so beside a steep edge they take in its tail.", "The rest of the states lies in shells that aren't named, such as most elements' outer s, or in no orbital, as between the atoms. Most metals' empty p shells aren't projected on, so their neighbours' counts and shares take in part of that weight.", "The empty d shell of Ca is projected on for the shares, and not for the counts.", "The d shell of Ca is wide enough to take in part of the neighbours' states, so its weight at the Fermi level can be too high.", "These states are calculated without spin–orbit coupling, which would split Pt 5d."], "structure": {"cell": {"a": 5.58, "c": 12.347}, "sites": [["Ca", "6c", 0, 0, 0.375], ["Pt", "9d", 0.5, 0, 0.5], ["Ga", "3a", 0, 0, 0]], "relaxed_in": "r²SCAN", "starting_structure": "a calculated one from the Alexandria database"}, "values": {"filled_shells": {"Pt 5d": {"electrons_per_atom": 9.2, "centre_eV": -3.41, "lower_mark_eV": -5.1, "upper_mark_eV": -1.7}, "Ga 4s": {"electrons_per_atom": 1.4, "centre_eV": -7.04, "lower_mark_eV": -9.1, "upper_mark_eV": -1.3}, "Ga 4p": {"electrons_per_atom": 2.6, "centre_eV": -3.63, "lower_mark_eV": -6.2, "upper_mark_eV": -0.6}}, "states_at_the_fermi_level_per_eV_per_atom": 0.38, "mean_states_per_eV_per_atom_in_ranges_from_the_fermi_level": {"−1.5 to 0 eV": 0.4, "−0.3 to 0 eV": 0.4, "0 to 0.3 eV": 0.32, "0 to 1.5 eV": 0.38}, "shares_at_the_fermi_level_percent": {"Pt 5d": 31, "Ca 3d": 20, "Ga 4p": 20, "Ga 4s": 2, "the rest": 27}, "states_at_the_fermi_level_per_eV_per_atom_of_its_element": {"Ca 3d": 0.23, "Pt 5d": 0.23, "Ga 4s": 0.054, "Ga 4p": 0.44}}, "ground_state": {"method": "r²SCAN", "program": "our DFT code", "energy_above_hull_meV_per_atom": 0, "magnetic_order": "none"}, "notes_on_the_results": {"notes": ["Within 1.5 eV of the Fermi level the density of states, per eV and atom and averaged over about 0.1 eV, is highest (0.51) at +0.55 eV. Within 1.5 eV of the Fermi level it is lowest (0.27) at +0.25 eV."]}, "run_times": {"this_property": ["Our DFT code, r²SCAN single point with density of states, 2 runs (6 atoms, 8×8×8 k-mesh, 15×15×15 k-mesh for the density of states): 13 s each on 16 vCPUs (AMD EPYC).", "Of these, the runs added for the analysis of the shells (methods run: r²SCAN) used 3.5 vCPU-minutes.", "Of these, the runs added for the analysis of the Fermi level (methods run: r²SCAN) used 3.5 vCPU-minutes.", "A calculation may also rest on runs that weren't added for it."]}}